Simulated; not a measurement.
{"formula": "InSbSe", "space_group": "Cm", "property": "refractive index and optical absorption", "method": {"name": "r²SCAN+rVV10 by independent particles, moved to HSE06's gap, without excitons, local fields, phonons or spin–orbit coupling", "program": "dft", "known_error": "In our tests on 54 crystals with direct gaps over 1.2 eV, it missed the refractive index measured below the gap by 3% on average, while Abbe numbers were about a quarter too high, and absorption near the edge was often only half the measured."}, "notes": ["Local fields would lower the index and the absorption most for light polarised perpendicular to its layers. In our tests on four layered semiconductors, that index less the one within the layers was 0.2 to 0.6 too high, so a large birefringence may be half the real one, and a small one many times too small or of the wrong sign. If p, d or f levels of Sb form a band edge, spin–orbit coupling mixes them, which can shrink the spread between polarisations.", "The onsets share the error of HSE06's gap. In our tests on 150 semiconductors to which it gave 1 to 4 eV, HSE06 missed the measured gap by 0.3 eV on average, and was up to about 1 eV too narrow in ionic ones.", "Coordinates of k are in the reciprocal axes of the conventional cell.", "The remaining notes are on the crystal's structure and ground state.", "The gap in r²SCAN+rVV10 is typically 20 to 30% too narrow, by our tests."], "caution": "Some of these results are doubtful; see the notes after them.", "structure": {"cell": {"a": 15.952, "b": 4.063, "c": 6.801, "beta": 114.14}, "sites": [["In", "2a", 0, 0, 0], ["In", "2a", 0.4903, 0, 0.4518], ["Sb", "2a", 0.1882, 0, 0.2714], ["Sb", "2a", 0.6816, 0, 0.5589], ["Se", "2a", 0.4206, 0, 0.7426], ["Se", "2a", 0.8943, 0, 0.2162]], "relaxed_in": "r²SCAN+rVV10", "starting_structure": "a calculated one from the Alexandria database"}, "values": {"refractive_index_at_long_wavelengths": 2.9, "electronic_permittivity": 8.39, "refractive_index_at_589_nm": 3.43, "refractive_index_at_589_nm_by_polarisation": {"at 5° from c": 3.2, "along b": 3.49, "nearly perpendicular to the bc plane": 3.62}, "birefringence_at_long_wavelengths": 0.186, "birefringence_at_589_nm": 0.415, "abbe_number": null, "onset_of_direct_absorption_at_1_per_μm_eV": 1.95, "onset_above_band_gap_eV": 0.44, "onset_of_direct_absorption_at_10_per_μm_eV": 2.56, "direct_absorption_at_589_nm_per_μm": 4.0, "efficiency_of_an_ideal_solar_cell_0.5_μm_thick_by_direct_absorption_percent": 16.9}, "ground_state": {"method": "r²SCAN+rVV10", "program": "dft", "energy_above_hull_meV_per_atom": 29, "magnetic_order": "none"}, "notes_on_the_results": {"notes": ["Every transition is moved up by 0.31 eV, which makes the least direct gap 1.95 eV, as in HSE06. The band gap in HSE06 is 1.51 eV, and without phonons nothing is absorbed between the two.", "The transition across r²SCAN+rVV10's least direct gap, at a point near k = (0.07, 0, −0.08), is allowed: its Kane energy 2|p|²/m is 1.86 eV, as a mean over polarisations.", "Some polarisation reaches 1 per μm at 1.95 eV, and at 2.31 eV all of them do, a spread of 0.36 eV. The first polarisation lies at 37° from a and the last along b, 90° apart.", "Up to 9 eV, the mean ε₂, smoothed, has peaks of 14 at 3.7 eV and 13 at 4.5 eV.", "Light of 589 nm lies above the direct gap, so the index there is the real part of a complex one, which we haven't tested and which can change fast with the wavelength. The mean index rises by 0.4632 from 656 to 486 nm, for an Abbe number of 5.3, which doesn't count, since the crystal absorbs at or near those wavelengths.", "Sunlight (AM1.5G) offers 28.6 mA/cm² above the band gap of 1.51 eV, of which a film 500 nm thick on a mirror, with no reflection at its front, absorbs 15.3 by direct transitions. With only the radiative loss of a perfect absorber with that gap, a film's efficiency would be 16.9%. With so indirect a gap a real film also absorbs with a phonon's help, as silicon does, and could be far more efficient.", "Spin–orbit coupling, which is left out, narrows the least direct gap by 0.11 eV, and may move the onsets by as much."]}, "run_times": {"this_property": ["HSE06 single point with band energies (6 atoms, 80 k-points, bands at 6 k-points): 34 s on 16 vCPUs (AMD EPYC).", "r²SCAN+rVV10 single point with independent-particle optics, 2 runs (6 atoms, 80 k-points): 27 s (1 k-point for the optics, 13 empty bands) and 4.8 min (36 empty bands) on 4 vCPUs (AMD EPYC).", "Together these used 30 vCPU-minutes."]}}